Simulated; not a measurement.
{"formula": "Zr5Bi3N", "space_group": "P6_3/mcm", "property": "optical response and colour of a metal", "method": {"name": "r²SCAN", "program": "dft", "known_error": "In our tests on 21 metals, its reflectance near 633 nm missed the measured one by 4 percentage points in the median, but by 19 to 28 in copper, TiN and AuAl₂, and in an earlier test by 38 in VN."}, "notes": ["The spectrum is that of independent particles, without local fields or spin–orbit coupling. The free electrons' damping isn't calculated, but taken as 0.1 eV. The transitions between bands are smeared by 0.1 eV, and their lifetimes, which would smooth peaks and dips, are left out.", "A reflectance is a flat surface's at normal incidence, and the colour is that of its mirror reflection in daylight. They and ε are means over polarisations. The film is free-standing and has that mean ε, and the sunlight is AM1.5G. The sphere is far smaller than the wavelength, and a value for a range is a mean over photon energy.", "The lowest plasmon is taken as the first energy at which ε₁ rises through zero with an ε₂ under 2, or under 5 if that zero is sharp. The strongest peak of energy loss can lie far higher. Over 8 eV ε₁ often grazes zero, so the plasmon can be many eV wide, and another zero could have counted. Its energy hasn't been tested against measurement."], "structure": {"cell": {"a": 8.569, "c": 5.931}, "sites": [["Zr", "4d", "1/3", "2/3", 0], ["Zr", "6g", 0.2119, 0, 0.25], ["Bi", "6g", 0.597, 0, 0.25], ["N", "2b", 0, 0, 0]], "relaxed_in": "r²SCAN", "starting_structure": "a calculated one from the Alexandria database"}, "values": {"unscreened_plasma_energy_of_free_electrons_eV": 2.57, "least_unscreened_plasma_energy_over_polarisations_eV": 1.8, "polarisation_of_plasmon_and_onset": "along c", "lowest_plasmon_eV": 16.85, "interband_onset_eV": null, "reflectance_percent": {"450 nm": 48, "550 nm": 50, "633 nm": 53, "650 nm": 53}, "permittivity_at_633_nm": {"ε1": 2.1, "ε2": 22}, "interband_ε2": {"0.5 eV": 50, "0.75 eV": 44, "1 eV": 35, "1.25 eV": 34, "1.5 eV": 28, "2 eV": 21, "3 eV": 13, "5 eV": 13}, "colour_CIELAB": {"L*": 77, "a*": 0, "b*": 3, "C*": 3}, "sunlight_absorbed_by_an_opaque_piece_percent": 44, "daylight_through_a_10_nm_film_percent": 23, "width_of_hyperbolic_range_eV": 0.0, "absorption_of_a_small_sphere_in_water_um2_per_um3": {"400 to 700 nm": 15, "700 to 1350 nm": 4.6}, "mean_interband_ε2_from_800_to_2500_nm": 37}, "ground_state": {"method": "r²SCAN", "program": "dft", "energy_above_hull_meV_per_atom": 65, "magnetic_order": "none"}, "notes_on_the_results": {"notes": ["The free electrons' plasma energy is 2.57 eV (1.8 across c and 3.7 along c). The plasmon is given for light polarised along c, where the crystal conducts best. That polarisation's ε₁ first rises through zero at 1.05 eV, but with an ε₂ of 29 that is too damped to count as a plasmon. The lowest zero that is sharp, or has little loss, is the plasmon at 16.85 eV.", "For light polarised along c, the ε₂ of the transitions between bands is already over 1 at 0.3 eV, the lowest energy that is looked at, so no onset is given. A clear window, in which it stays under 1 just above the plasmon, is looked for only where the plasmon lies under 5 eV.", "At 633 nm, depending on the polarisation, it reflects 51% across c and 57% along c, a contrast of 6 points.", "The absorption of a small sphere of it in water has no strong, clear peak between 0.5 and 5 eV, but rises to 38 μm² per μm³ by 5 eV. The sphere's plasmon needs ε₁ near −3.5 and a small ε₂.", "From 3.95 eV to 5.14 eV, ε₁ is negative for one polarisation and positive for another, and that is the widest of several such stretches. But to count as hyperbolic it has to be larger in size than ε₂ in both, and no such range is 0.05 eV wide. Within that stretch it comes nearest at 4.68 eV, where ε is 2.3 + 12i across c and −1.9 + 11i along c."]}, "run_times": {"this_property": ["r²SCAN single point with independent-particle optics (18 atoms, 200 k-points, 268 bands, k·p interpolation between the k-points): 6.0 min on 4 vCPUs (Intel Xeon)."]}}